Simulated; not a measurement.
{"formula": "SrHfGeO5", "space_group": "C2/c", "property": "effective masses", "method": {"name": "r²SCAN without spin–orbit coupling or phonons, as the bare bands' conductivity masses, averaged over each edge's carriers at 300 K", "program": "The DFT code and BoltzTraP2 26.3.1", "known_error": "In our tests against HSE06 with spin–orbit coupling, r²SCAN's mean masses were 8% off for the electrons of 12 semiconductors and 13% off for the holes of nine, which were mostly too light."}, "notes": ["A carrier's mass is the harmonic mean over directions.", "The distance to the next band is the least at one k-point, among the states within 0.1 eV of the edge.", "The remaining notes are on the crystal's structure and ground state.", "The gap in r²SCAN is typically 20 to 30% too narrow, by our tests."], "structure": {"cell": {"a": 6.971, "b": 9.315, "c": 7.512, "beta": 113.49}, "sites": [["Sr", "4e", 0, 0.3304, 0.25], ["Hf", "4a", 0, 0, 0], ["Ge", "4e", 0, 0.6827, 0.25], ["O", "4e", 0, 0.074, 0.25], ["O", "8f", 0.1006, 0.2095, 0.6143], ["O", "8f", 0.1856, 0.4344, 0.9128]], "relaxed_in": "r²SCAN", "starting_structure": "a calculated one from the Alexandria database"}, "values": {"electron_mass_mₑ": 0.46, "electron_masses_by_direction_mₑ": {"along b": 0.41, "at 18° from the normal to the bc plane": 0.44, "at 18° from c": 0.55}, "electron_density_of_states_mass_mₑ": 0.45, "effective_density_of_conduction_states_at_300_K_per_cm3": 7.7e+18, "conduction_bottom_at": "Γ", "distance_to_the_next_conduction_band_eV": 1.1, "hole_mass_mₑ": 1.1, "hole_masses_by_direction_mₑ": {"along c": 0.37, "along b": 26, "normal to the bc plane": 50}, "hole_density_of_states_mass_mₑ": 4.6, "effective_density_of_valence_states_at_300_K_per_cm3": 2.5e+20, "valence_top_at": "Γ", "distance_to_the_next_valence_band_eV": 0.11}, "ground_state": {"method": "r²SCAN", "program": "dft", "energy_above_hull_meV_per_atom": 0, "magnetic_order": "none"}, "run_times": {"this_property": ["r²SCAN single point with band energies, 5 runs (16 atoms, 45 k-points): from 9 s (bands at 88 k-points) to 28 s (bands at 320 k-points) on 16 vCPUs (AMD EPYC), summing to 90 s.", "BoltzTraP2, band interpolation and Boltzmann transport (16 atoms, 5 bands, 603 irreducible k-points): 15 s on 4 vCPUs (AMD EPYC).", "Together these used 25 vCPU-minutes."]}}